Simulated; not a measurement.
{"formula": "AgSn3Se4", "space_group": "Cmmm", "property": "optical response and colour of a metal", "method": {"name": "r²SCAN+rVV10", "program": "dft", "known_error": "In our tests on 21 metals, its reflectance near 633 nm missed the measured one by 4 percentage points in the median, but by 19 to 28 in copper, TiN and AuAl₂, and in an earlier test by 38 in VN."}, "notes": ["The spectrum is that of independent particles, without local fields or spin–orbit coupling. The free electrons' damping isn't calculated, but taken as 0.1 eV. The transitions between bands are smeared by 0.1 eV, and their lifetimes, which would smooth peaks and dips, are left out.", "A reflectance is a flat surface's at normal incidence, and the colour is that of its mirror reflection in daylight. They and ε are means over polarisations. The film is free-standing and has that mean ε, and the sunlight is AM1.5G. The sphere is far smaller than the wavelength, and a value for a range is a mean over photon energy.", "The lowest plasmon is taken as the first energy at which ε₁ rises through zero with an ε₂ under 2, or under 5 if that zero is sharp. The strongest peak of energy loss can lie far higher. Over 8 eV ε₁ often grazes zero, so the plasmon can be many eV wide, and another zero could have counted. Its energy hasn't been tested against measurement."], "values": {"unscreened_plasma_energy_of_free_electrons_eV": 3.65, "least_unscreened_plasma_energy_over_polarisations_eV": 3.49, "polarisation_of_plasmon_and_onset": "along b", "lowest_plasmon_eV": 15.63, "interband_onset_eV": null, "reflectance_percent": {"450 nm": 55, "550 nm": 52, "633 nm": 50, "650 nm": 50}, "permittivity_at_633_nm": {"ε1": 11, "ε2": 21}, "interband_ε2": {"0.5 eV": 19, "0.75 eV": 12, "1 eV": 10, "1.25 eV": 12, "1.5 eV": 17, "2 eV": 22, "3 eV": 18, "5 eV": 5.7}, "colour_CIELAB": {"L*": 77, "a*": -1, "b*": -2, "C*": 2}, "sunlight_absorbed_by_an_opaque_piece_percent": 49, "daylight_through_a_10_nm_film_percent": 18, "width_of_hyperbolic_range_eV": 0.0, "absorption_of_a_small_sphere_in_water_um2_per_um3": {"400 to 700 nm": 11, "700 to 1350 nm": 4.5}, "mean_interband_ε2_from_800_to_2500_nm": 13}, "structure": {"cell": {"a": 8.216, "b": 11.621, "c": 4.141}, "sites": [["Ag", "2a", 0, 0, 0], ["Sn", "2b", 0.5, 0, 0], ["Sn", "4f", 0.25, 0.25, 0.5], ["Se", "4h", 0.2428, 0, 0.5], ["Se", "4i", 0, 0.2459, 0]], "relaxed_in": "r²SCAN+rVV10", "starting_structure": "a calculated one from the Alexandria database"}, "ground_state": {"method": "r²SCAN+rVV10", "program": "dft", "energy_above_hull_meV_per_atom": 37, "magnetic_order": "none"}, "notes_on_the_results": {"notes": ["The free electrons' plasma energy is 3.65 eV (3.5 along a, 3.9 along b and 3.5 along c). The plasmon is given for light polarised along b, where the crystal conducts best. That polarisation's ε₁ first rises through zero at 0.95 eV, but with an ε₂ of 5.4 that is too damped to count as a plasmon. The lowest zero that is sharp, or has little loss, is the plasmon at 15.63 eV. By axis, the lowest plasmons are: 7.26 eV (a zero at 0.76 eV is too damped) along a, none under 8 eV (a zero at 0.95 eV is too damped) along b and none under 8 eV (a zero at 0.73 eV is too damped) along c.", "Up to 8 eV, the mean ε₂ of the transitions between bands has a local peak of 25 at 2.4 eV. For light polarised along b, the ε₂ of the transitions between bands is already over 1 at 0.3 eV, the lowest energy that is looked at, so no onset is given. A clear window, in which it stays under 1 just above the plasmon, is looked for only where the plasmon lies under 5 eV.", "At 633 nm, depending on the polarisation, it reflects 47% along a, 52% along b and 51% along c, a contrast of 5 points.", "Between 0.5 and 5 eV, a small sphere of it in water absorbs with its most prominent peak at 0.92 eV, where its cross-section for each volume is 8.5 μm² per μm³ and ε is −2.2 + 5.9i for the polarisation that absorbs most. By 5 eV that cross-section has risen further, to 91. The sphere's plasmon needs ε₁ near −3.5 and a small ε₂.", "From 2.51 eV to 2.84 eV, ε₁ is negative for one polarisation and positive for another, and that is the widest of several such stretches. But to count as hyperbolic it has to be larger in size than ε₂ in both, and no such range is 0.05 eV wide. Within that stretch it comes nearest at 2.64 eV, where ε is 1.4 + 22i along a, −1.6 + 20i along b and 2.3 + 24i along c."]}, "run_times": {"this_property": ["r²SCAN+rVV10 single point with independent-particle optics (8 atoms, 324 k-points, 119 bands, k·p interpolation between the k-points): 2.0 min on 4 vCPUs (AMD EPYC)."]}}